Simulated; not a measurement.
{"formula": "YCo4B", "space_group": "P6/mmm", "property": "Raman spectrum", "method": {"name": "harmonic modes at Γ, from force constants by displacements in r²SCAN", "program": "The DFT code, with our own scripts for the modes and their symmetries", "known_error": "In our tests on 8 metals, half of 23 measured Raman lines were met within 2.1%, but three were 13 to 15% off."}, "notes": ["Only a few kinds of bond are examined in naming a mode's motion, so it may also stretch others.", "The lines' areas aren't calculated.", "The magnetic order has less symmetry than the atoms, and the modes are averaged over its domains, so any splitting that it causes is left out.", "Scattering by magnons is left out.", "The k-points can move a metal's low modes far: in our tests a denser mesh raised one by half in one metal, and made a large imaginary one real in another.", "The remaining notes are on the crystal's structure and ground state.", "r²SCAN puts the magnetic metals Cr, Fe and Co too low in energy beside many of their compounds, so one that has been made can seem unstable, most of all where that element is among its competing phases.", "r²SCAN can give a metal moments that are too large, or that the real one lacks, and can choose the wrong order."], "caution": "Some of these results are doubtful; see the notes after them.", "structure": {"cell": {"a": 5.023, "c": 6.759}, "sites": [["Y", "1a", 0, 0, 0], ["Y", "1b", 0, 0, 0.5], ["Co", "2c", "1/3", "2/3", 0], ["Co", "6i", 0.5, 0, 0.2859], ["B", "2d", "1/3", "2/3", 0.5]], "relaxed_in": "r²SCAN", "starting_structure": "a measured one from the Crystallography Open Database"}, "values": {"lines_allowed_by_symmetry": 6, "strongest_line_cm-1": null, "strongest_line_percent_of_area": null, "strongest_line_efficiency_1e-9_per_cm_per_sr": null, "total_efficiency_1e-9_per_cm_per_sr": null, "lines": [{"frequency_cm-1": 142, "symmetry": "E2g", "kinetic_energy_and_motion": "Co 98%"}, {"frequency_cm-1": 155, "symmetry": "E1g", "kinetic_energy_and_motion": "Co 100%"}, {"frequency_cm-1": 217, "symmetry": "E2g", "kinetic_energy_and_motion": "Co 99%"}, {"frequency_cm-1": 231, "symmetry": "E1g", "kinetic_energy_and_motion": "Co 100%"}, {"frequency_cm-1": 237, "symmetry": "A1g", "kinetic_energy_and_motion": "Co 100%"}, {"frequency_cm-1": 502, "symmetry": "E2g", "kinetic_energy_and_motion": "B 97%; stretches Co–B"}], "optical_modes_by_where_symmetry_allows_them": {"Raman": "A1g + 2E1g + 3E2g", "infrared": "4A2u + 5E1u", "neither Raman nor infrared": "3B1g + B1u + B2g + B2u + E2u"}}, "ground_state": {"method": "r²SCAN", "program": "dft", "energy_above_hull_meV_per_atom": 57, "magnetic_order": "ferromagnetic", "kind_of_order_is_decided_in_this_method": false}, "notes_on_the_results": {"notes": ["In r²SCAN the crystal has no gap, so any laser would be in resonance.", "A separate calculation of its harmonic spectrum, by frozen waves, found no imaginary mode at its own wavevectors.", "The remaining notes are on the crystal's structure and ground state.", "The magnetic order is undecided, since no other order was obtained on this structure.", "A distortion to a lower symmetry strains the crystal by up to 1.4% and shifts atoms by up to 0.03 Å, which is averaged out in the structure that is given."]}, "run_times": {"this_property": ["r²SCAN finite-difference Γ-point phonons with their ground state (12 atoms, 576 k-points, spin-polarised): 26 min on 16 vCPUs (AMD EPYC)."]}}